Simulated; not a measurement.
{"formula": "C14H14BrNO2", "space_group": "Cc", "property": "spin–orbit splittings at the band edges", "method": {"name": "r²SCAN with spin–orbit coupling", "program": "dft", "known_error": "In our tests on 11 semiconductors with no atom heavier than tellurium, r²SCAN's split-off energies were typically 5% under the measured ones (in Carrier and Wei, arXiv:cond-mat/0403409), while its gaps are usually too narrow, and its spin splittings have had only one test against measurement (Sakano et al., arXiv:1205.3005)."}, "notes": ["The bands, and so the gap, were made self-consistent with spin–orbit coupling, with no atom moved.", "Coordinates of k are in the reciprocal axes of the conventional cell.", "The remaining notes are on the crystal's structure and ground state.", "In a crystal of molecules, the gap in r²SCAN+rVV10 was typically 35 to 45% narrower than by G₀W₀ in our tests."], "values": {"r²SCAN_gap_without_the_coupling_eV": 4.55, "r²SCAN_gap_with_the_coupling_eV": 4.55, "valence_top_at": "zone-boundary point k = (0, 1, 0)", "conduction_bottom_at": "zone-boundary point k = (0, 1, 0)", "valence_spin_splitting_meV": 0, "valence_spin_splitting_coefficient_α_eV_Å": "under 0.05", "conduction_spin_splitting_meV": 0, "conduction_spin_splitting_coefficient_α_eV_Å": "under 0.05"}, "structure": {"cell": {"a": 6.193, "b": 17.502, "c": 11.996, "beta": 104.3}, "sites": [["C", "4a", 0, 0.0039, 0], ["C", "4a", 0.0253, 0.1966, 0.9966], ["C", "4a", 0.0848, 0.1343, 0.0854], ["C", "4a", 0.1196, 0.2707, 0.8453], ["C", "4a", 0.1447, 0.371, 0.2233], ["C", "4a", 0.1621, 0.2099, 0.9222], ["C", "4a", 0.1848, 0.4743, 0.0752], ["C", "4a", 0.2569, 0.4446, 0.6001], ["C", "4a", 0.2998, 0.4193, 0.1756], ["C", "4a", 0.3006, 0.1945, 0.4158], ["C", "4a", 0.334, 0.4415, 0.0015], ["C", "4a", 0.3416, 0.256, 0.4917], ["C", "4a", 0.4188, 0.3783, 0.0928], ["C", "4a", 0.4412, 0.1806, 0.3435], ["H", "4a", 0.0236, 0.3412, 0.1561], ["H", "4a", 0.0049, 0.4682, 0.0453], ["H", "4a", 0.0988, 0.1282, 0.6236], ["H", "4a", 0.0651, 0.1551, 0.168], ["H", "4a", 0.1622, 0.1561, 0.4144], ["H", "4a", 0.2278, 0.2819, 0.7884], ["H", "4a", 0.2316, 0.3308, 0.2883], ["H", "4a", 0.2571, 0.1163, 0.0944], ["H", "4a", 0.2585, 0.4224, 0.9142], ["H", "4a", 0.2339, 0.2669, 0.549], ["H", "4a", 0.3038, 0.1728, 0.926], ["H", "4a", 0.3437, 0.3232, 0.0634], ["H", "4a", 0.417, 0.4492, 0.2451], ["H", "4a", 0.4156, 0.1314, 0.2872], ["O", "4a", 0.1565, -0.0023, 0.4557], ["O", "4a", 0.1796, 0.396, 0.6513], ["N", "4a", 0.4473, 0.4339, 0.56], ["Br", "4a", 0.4667, 0.0641, 0.8013]], "relaxed_in": "r²SCAN+rVV10", "starting_structure": "a measured one from the Crystallography Open Database"}, "ground_state": {"method": "r²SCAN+rVV10", "program": "dft", "energy_above_hull_meV_per_atom": 218, "magnetic_order": "none"}, "notes_on_the_results": {"notes": ["Without the coupling, neither edge is a threefold level that lies clear of the other bands, so no split-off energy is given.", "Spins at the valence edge: the band's two branches lie within 1 meV of each other. Near the zone-boundary point k = (0, 1, 0) they have no splitting that is linear in k, or one with a coefficient under 0.05 eV Å.", "Spins at the conduction edge: the band's two branches lie within 1 meV of each other. Near the zone-boundary point k = (0, 1, 0) they have no splitting that is linear in k, or one with a coefficient under 0.05 eV Å.", "The remaining notes are on the crystal's structure and ground state.", "Its volume ends 7% smaller than in the measured structure from which it began. The calculation leaves out thermal and zero-point expansion."]}, "run_times": {"this_property": ["r²SCAN single point, 2 runs (64 atoms): 9 s (16 k-points) and 26 s (72 k-points) on 16 vCPUs (AMD EPYC).", "r²SCAN single point with band energies, 2 runs (64 atoms, 16 k-points, bands at 59 k-points): 31 to 35 s each on 16 vCPUs (AMD EPYC).", "r²SCAN+SOC single point with band energies (64 atoms, 16 k-points, with a search for the band edges over many further k-points): 2.6 min on 16 vCPUs (Intel Xeon).", "Together these used 69 vCPU-minutes."]}}